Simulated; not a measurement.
{"formula": "BaFe2Al9", "space_group": "P6/mmm", "property": "surface energy and work function", "of": {"face": "(1 1 -2 0)", "terminations": ["2 Al, with 2 Al at 0.60 Å and BaFe2Al3 at 1.99 Å beneath it as cut", "2 Al, with BaFe2Al3 at 1.39 Å beneath it as cut"]}, "method": {"name": "r²SCAN on a slab", "program": "dft", "known_error": "In our r²SCAN tests on four faces of Fe and Ni, work functions were 0.25 to 1.0 eV too low, and Fe's mean surface energy matched measurement; other magnets' are untested."}, "notes": ["The slab was started in the crystal's magnetic order, and no other was tried at the face.", "The surface stress is rough: in our test on one face of a metal, it went from 0.8 to 1.9 N/m with the mesh and the thickness.", "The moments are sizes, for each element's outermost atoms, however deep those lie. Each is within a sphere whose radius is about 0.4 of its atom's shortest bond, so a change in that bond at the face changes the value by that alone.", "The cut breaks 22.1 Al–Al (2.84 to 3.00 Å), 22.1 Ba–Al (3.59 to 3.99 Å) and 3.7 Fe–Al (2.30 Å) bonds per nm², for the two new faces together.", "The slab's two sides differ, so its energy and stress are their means, and any pair of numbers is in the order of the terminations.", "The slab is bare and stoichiometric. A learned potential (PET-OMat) chose its cut and starting positions, from which r²SCAN relaxed it, with its middle held. A reconstruction may have been missed, and no other thickness was tried.", "The remaining notes are on the crystal's structure and ground state.", "r²SCAN can give a metal moments that are too large, or that the real one lacks, and can choose the wrong order."], "values": {"mean_surface_energy_J_per_m2": 1.35, "work_function_eV": [4.01, 3.64], "mean_tensile_surface_stress_averaged_over_directions_N_per_m": 0.0, "outer_atoms_move_out_from_slab_middle_A": [{"Al": -0.23}, {"Al": -0.1}], "moment_within_spheres_of_topmost_atoms_μB": [{"Fe": 0.79}, {"Fe": 1.96}], "their_moment_within_spheres_in_the_crystal_μB": [{"Fe": 1.19}, {"Fe": 1.19}]}, "structure": {"cell": {"a": 7.98, "c": 3.935}, "sites": [["Ba", "1a", 0, 0, 0], ["Fe", "2c", "1/3", "2/3", 0], ["Al", "3f", 0.5, 0, 0], ["Al", "6m", 0.2168, 0.4336, 0.5]], "relaxed_in": "r²SCAN", "starting_structure": "a calculated one from the Materials Project", "slab": {"atoms": 72, "thickness_A": 12.0, "surface_cell": {"a": 7.87, "b": 13.82, "gamma": 90.0}}}, "ground_state": {"method": "r²SCAN", "program": "dft", "energy_above_hull_meV_per_atom": 0, "magnetic_order": "antiferromagnetic"}, "notes_on_the_results": {"notes": ["Another cut of this face gives 1.33 J/m²."]}, "run_times": {"this_property": ["The learned potential PET-OMat, first guess at the structure, which DFT may not use (24 atoms): 9 s on 4 vCPUs (AMD EPYC).", "The learned potential PET-OMat, screening and relaxations of candidate slabs, 4 runs: from 52 s (at most 96 atoms, 1 face) to 2.7 min (at most 96 atoms, 7 faces) on 16 vCPUs (AMD EPYC), summing to 6.9 min.", "r²SCAN relaxation in a fixed cell, 6 runs (spin-polarised, cell with vacuum): from 51 s (48 atoms, 25 k-points, 5 steps) to 2.9 min (72 atoms, 15 k-points, 6 steps) on 16 vCPUs (AMD EPYC), summing to 10 min.", "r²SCAN single point, 9 runs (spin-polarised): from 22 s (24 atoms, 441 k-points) to 3.6 min (72 atoms, 28 k-points, cell with vacuum) on 16 vCPUs (AMD EPYC), summing to 15 min.", "Together these used 8.7 vCPU-hours.", "These runs were for 6 cuts of its faces together."]}}